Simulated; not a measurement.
{"formula": "FeCoAlSi", "space_group": "Pmmm", "property": "magnetic ground state among collinear orders", "method": {"name": "r²SCAN", "program": "dft", "known_error": "On metals of V to Ni other than oxides and halides in our tests, it told rightly whether a magnet has a net moment or is an antiferromagnet in 82 of 96, made strong magnets' net moments 14% too large on average, and gave moments to 13 of 22 that have no magnetic order. Its competing phases and elements may have used any of our builds. Put on one zero, their energies agreed within 0.13 meV per atom in nine of ten, but about one magnetic run in fifty ended in another state."}, "notes": ["The moments are spins alone, and a site's is that within a sphere whose radius is about 0.4 of its atom's shortest bond.", "The polarisation is averaged over about 0.1 eV.", "Moments that are too large can reverse the polarisation's sign, as they do in iron.", "r²SCAN puts the magnetic metals Cr, Fe and Co too low in energy beside many of their compounds, so one that has been made can seem unstable, most of all where that element is among its competing phases.", "In our tests r²SCAN made most magnetic metals' net moments too large, a few by over half. A weak moment can be several times too large, and even a large one may not be real."], "caution": "Some of these results are doubtful; see the notes after them.", "values": {"magnetic_order": "ferromagnetic", "kind_of_order_is_decided_in_this_method": false, "net_moment_μB_per_formula_unit": 0.16, "magnetisation_T": 0.043, "site_moments_μB": {"Fe": -0.19, "Co": 0.4}, "spin_polarisation_at_fermi_level_percent": 37, "list_of_orders": [{"order": "parallel spins", "energy_meV_per_magnetic_atom": 0}, {"order": "spins opposed in none of the Co–Co pairs at 3.88 Å and all at 3.91 Å (no moment on Fe)", "energy_meV_per_magnetic_atom": 2.4}, {"order": "spins opposed in all of the Co–Co pairs at 3.88 Å and none at 3.91 Å (no moment on Fe)", "energy_meV_per_magnetic_atom": 4.5}]}, "structure": {"cell": {"a": 2.809, "b": 3.881, "c": 3.913}, "sites": [["Fe", "1a", 0, 0, 0], ["Co", "1g", 0, 0.5, 0.5], ["Al", "1d", 0.5, 0, 0.5], ["Si", "1f", 0.5, 0.5, 0]], "relaxed_in": "r²SCAN", "starting_structure": "a calculated one from the Alexandria database"}, "ground_state": {"method": "r²SCAN", "program": "dft", "energy_above_hull_meV_per_atom": 22}, "notes_on_the_results": {"notes": ["By their coarse meshes of k-points, the list's energies can be several meV off.", "The magnetic order is undecided, since the lowest states are too close to rank with confidence. The values are for one of them. DFT often gives a metal weak moments that the real one lacks, so this one's may not be real.", "This is the lowest state found from 16 collinear starts. The list's distances and energies, per Co, are from rougher runs with fewer k-points, on the structure relaxed from parallel spins. With the two compared states relaxed and with the full k-points, the best other state lies 1.6 meV per Co higher. The list leaves out further states, from +6.0 up."]}}